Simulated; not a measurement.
{"material": "amorphous Ge₂₄Te₄₈S₂₈", "family": "selector and phase-change alloys", "design": {"base": "Te", "second": "Ge", "second_percent": 24, "third": "S", "third_percent": 28, "fourth": null, "fourth_percent": 0}, "nominal_atomic_percent": {"Ge": 24.0, "S": 28.0, "Te": 48.0}, "method": "One cell of this glass, which learned potentials quenched from the melt and DFT then relaxed. One cell's values scatter about the glass's. The melts were cooled under a load, which was chosen to bring six trial glasses near their measured densities. So fast a quench leaves more disorder than a real glass has, and the composition may really crystallise or unmix. VASP then calculated the cells in r²SCAN+rVV10 at one k-point, without spin. A cell counts as relaxed if no force is over 0.15 eV/Å. A learned potential proposes how the ions follow a strain or a field, and directions in which it slides are pinned. That can leave one cell's modulus a fifth too high. The moduli are Voigt's averages, an upper bound. Neighbours are counted within 0.4 Å of the sum of their covalent radii but not across four-membered rings, and their means are over the atoms. The mean bond length averages each kind of bond's median. The formation energy is from the elements' crystals and molecules, whose runs had their own cutoff and k-meshes, with no correction. The electrons' responses are plain r²SCAN's. The spectrum is of independent electrons on a finer mesh, with the empty bands raised by HSE06's shift. Tauc's line is fitted where α is 100,000 to 400,000 per cm. The index is at 1550 nm, from that spectrum alone. The index leaves out the defects' absorption, below the Tauc gap or under 0.25 eV in r²SCAN. A nearly gapless cell's index can be a fifth from the others'.", "check_against_measurements": {"summary": "Against measurements on chalcogenide films and glasses, this method's mean error, and its root-mean-square error in a change, were: density 3% low and 4% (32 cases, and 1 with no value); Young's modulus 14% low and 20% (32 cases); index 7% high and 11% (18 cases); dielectric constant κ 4% high and 24% (8 cases, and 2 with no value); Tauc gap 22% low and 29% (27 cases). Over amorphous materials of all sorts, they were 1% high and 2% for 50 bond lengths, and 1% high and 13% for 53 coordination numbers. Between like materials the Tauc gap did no better than predicting no change. There were too few cases to judge dielectric constant κ. No formation energy or thermal conductivity was compared.", "properties": {"density": {"bar": "met", "least_change_taken_as_resolved": "10%"}, "Young's modulus": {"bar": "missed, with an error in a change of 20%, against a bar of 13% and 44% for predicting no change", "least_change_taken_as_resolved": "22%"}, "refractive index": {"bar": "missed, with an error in a change of 11%, against a bar of 3.5% and 22% for predicting no change", "least_change_taken_as_resolved": "13%"}, "mean bond length": {"bar": "missed, with an error in a change of 2.7% among films, against a bar of 2% and 22% for predicting no change", "least_change_taken_as_resolved": "4%"}, "mean coordination number": {"bar": "missed, with an error in a change of 13% (15% among films), against a bar of 10% and 69% for predicting no change", "least_change_taken_as_resolved": "17%"}}, "failed": {"Tauc gap, between like materials": "an error in a change of 29%, against a bar of 9% and 24% for predicting no change"}}, "atoms_in_the_cell": {"Ge": 24, "S": 28, "Te": 48}, "density_g_per_cm3": 4.422, "youngs_modulus_gpa": 16.829, "mean_coordination": 2.5, "mean_bond_length_angstrom": 2.486, "formation_energy_ev_per_atom": -0.079, "static_dielectric_constant": 12.683, "refractive_index": 2.953, "tauc_gap_ev": 1.18, "bulk_modulus_gpa": 12.034, "shear_modulus_gpa": 6.642, "electronic_dielectric_constant": 8.423, "hse06_gap_between_levels_at_gamma_ev": 1.217, "failures": [], "structure_from_the_learned_potential": {"cubic_cell_side_angstrom": 14.804, "positions_angstrom": {"Ge": [[13.248, 13.362, 13.501], [9.547, 5.007, 3.877], [7.824, 11.458, 4.38], [1.755, 13.092, 13.474], [3.913, 5.086, 11.216], [0.733, 8.638, 6.737], [10.461, 11.312, 13.635], [3.391, 4.673, 3.342], [12.763, 5.443, 11.303], [12.596, 4.284, 2.467], [6.395, 14.491, 11.918], [6.704, 6.423, 13.018], [1.11, 4.091, 0.742], [6.637, 5.975, 9.586], [7.276, 12.65, 13.44], [13.472, 7.373, 9.17], [5.174, 7.953, 9.728], [12.569, 10.071, 7.437], [9.968, 10.865, 6.369], [6.091, 9.776, 11.106], [4.137, 1.933, 1.423], [6.455, 4.419, 1.578], [3.993, 13.719, 14.328], [8.952, 13.281, 1.54]], "S": [[7.318, 13.18, 3.102], [7.924, 11.713, 6.642], [0.152, 13.917, 0.006], [10.715, 8.86, 7.03], [13.36, 9.591, 9.454], [5.287, 11.98, 14.538], [8.092, 6.08, 11.279], [3.98, 2.542, 3.57], [9.968, 10.869, 4.11], [11.558, 6.304, 9.6], [10.399, 4.015, 2.069], [11.554, 12.063, 7.393], [1.201, 4.624, 2.904], [12.576, 11.392, 14.377], [4.433, 0.48, 12.793], [4.46, 5.493, 1.538], [6.178, 2.408, 0.672], [14.274, 6.806, 7.193], [2.548, 2.548, 14.77], [7.894, 14.44, 0.003], [14.085, 10.112, 5.825], [9.218, 11.177, 0.716], [3.986, 14.534, 1.63], [14.681, 6.534, 10.833], [5.239, 4.244, 9.634], [3.293, 7.172, 10.675], [5.04, 4.938, 13.126], [12.02, 5.944, 13.33]], "Te": [[4.568, 8.948, 7.458], [7.387, 8.12, 6.624], [3.705, 6.028, 5.523], [5.966, 8.876, 13.531], [12.986, 2.988, 4.696], [2.614, 7.904, 0.91], [1.347, 14.3, 3.628], [2.508, 1.092, 7.676], [7.936, 5.556, 7.427], [1.434, 3.49, 8.678], [5.242, 2.307, 7.146], [13.629, 2.86, 0.554], [1.323, 6.186, 14.005], [10.076, 13.269, 11.951], [8.174, 1.683, 8.846], [2.054, 9.881, 8.576], [12.761, 8.265, 13.597], [8.287, 5.565, 0.101], [4.325, 11.695, 10.75], [7.04, 4.396, 4.115], [11.426, 8.086, 1.402], [11.237, 0.161, 13.837], [10.166, 9.165, 12.209], [9.646, 7.629, 3.841], [5.95, 13.539, 9.511], [10.952, 4.308, 5.999], [7.777, 1.872, 11.593], [1.338, 10.594, 12.979], [13.709, 13.371, 10.926], [7.427, 8.099, 2.227], [3.872, 13.089, 6.712], [0.896, 10.008, 0.83], [8.516, 1.572, 5.415], [14.033, 14.102, 5.37], [12.747, 2.318, 8.783], [1.517, 14.315, 11.206], [11.023, 14.563, 2.455], [5.961, 9.71, 3.927], [12.854, 2.868, 11.466], [5.878, 0.148, 5.553], [2.761, 12.091, 4.388], [10.438, 14.511, 5.19], [2.058, 8.05, 4.575], [8.454, 10.503, 10.323], [0.472, 13.71, 7.763], [1.973, 3.388, 11.374], [10.729, 0.463, 8.909], [13.427, 6.777, 2.683]]}}, "structure_relaxed_by_dft": {"cubic_cell_side_angstrom": 14.876, "positions_angstrom": {"Ge": [[13.248, 13.384, 13.429], [9.651, 5.031, 3.946], [7.979, 11.588, 4.488], [1.729, 13.27, 13.564], [3.991, 4.993, 11.313], [0.575, 8.478, 6.694], [10.529, 11.202, 13.738], [3.496, 4.82, 3.366], [12.894, 5.294, 11.282], [12.733, 4.285, 2.587], [6.415, 14.513, 12.002], [6.739, 6.429, 13.063], [1.155, 4.122, 0.814], [6.591, 6.065, 9.638], [7.173, 12.577, 13.48], [13.464, 7.283, 9.143], [5.033, 7.954, 9.864], [12.715, 10.197, 7.499], [10.186, 11.203, 6.434], [5.979, 9.821, 11.116], [4.239, 2.034, 1.449], [6.522, 4.505, 1.589], [3.978, 13.865, 14.44], [8.982, 13.285, 1.485]], "S": [[7.309, 13.092, 3.025], [8.155, 12.114, 6.716], [0.008, 14.088, 14.762], [10.74, 9.167, 7.22], [13.487, 9.528, 9.486], [5.166, 12.044, 14.615], [8.095, 6.06, 11.314], [4.133, 2.694, 3.59], [10.131, 11.015, 4.19], [11.569, 6.24, 9.714], [10.537, 4.079, 2.136], [11.906, 12.288, 7.393], [1.298, 4.731, 2.954], [12.679, 11.38, 14.364], [4.49, 0.522, 12.909], [4.56, 5.646, 1.559], [6.298, 2.483, 0.696], [14.061, 6.726, 7.081], [2.636, 2.633, 14.856], [7.88, 14.4, 14.814], [14.134, 10.081, 5.808], [9.277, 11.149, 0.745], [4.165, 14.699, 1.671], [14.783, 6.407, 10.717], [5.315, 4.24, 9.656], [3.278, 7.084, 10.933], [5.134, 4.882, 13.225], [12.294, 5.77, 13.39]], "Te": [[4.218, 9.094, 7.694], [7.554, 8.931, 7.476], [3.836, 6.197, 5.563], [6.187, 8.924, 13.557], [13.066, 3.08, 4.87], [2.643, 8.028, 0.805], [1.486, 14.531, 3.429], [2.589, 1.467, 7.539], [8.066, 6.198, 7.543], [1.472, 3.676, 8.751], [5.226, 2.461, 6.909], [13.809, 2.739, 0.795], [1.34, 6.208, 14.095], [10.145, 13.003, 11.878], [8.168, 1.803, 9.062], [1.711, 9.52, 8.774], [12.889, 8.112, 13.672], [8.322, 5.758, 0.172], [4.286, 11.838, 10.855], [7.107, 4.492, 4.128], [11.462, 7.968, 1.419], [11.123, 14.848, 13.672], [10.386, 8.869, 12.579], [9.779, 7.669, 3.896], [5.847, 13.698, 9.56], [11.014, 4.444, 6.1], [7.849, 1.846, 11.786], [1.311, 10.738, 13.12], [13.855, 13.197, 10.906], [7.471, 8.171, 2.445], [3.08, 12.96, 6.706], [0.824, 10.071, 0.872], [8.411, 1.56, 5.089], [14.159, 13.981, 4.952], [12.743, 2.103, 8.741], [1.514, 14.346, 11.198], [11.037, 14.609, 2.391], [6.245, 9.63, 4.463], [12.933, 2.717, 11.428], [5.926, 0.264, 5.359], [2.59, 12.115, 4.156], [10.506, 14.678, 5.14], [2.069, 8.109, 4.617], [8.339, 10.052, 10.013], [0.472, 13.77, 7.458], [2.034, 3.318, 11.443], [10.567, 0.406, 8.858], [13.523, 6.789, 2.738]]}}, "run_times": ["melt and quench on a learned NEP in LAMMPS, and an anneal on PET-MAD-S 1.6, 6 runs (100 atoms): 733 to 1,394 s each on 4 vCPUs (AMD EPYC, Intel Xeon).", "r²SCAN+rVV10 relaxation in VASP, 6 runs (100 atoms): 451 to 2,323 s each on 16 vCPUs (AMD EPYC, Intel Xeon).", "r²SCAN response to a field in VASP, 4 runs (100 atoms): 2,116 to 2,829 s each on 16 vCPUs (AMD EPYC, Intel Xeon).", "r²SCAN+rVV10 force constants in VASP, 4 runs (100 atoms): 758 to 984 s each on 16 vCPUs (AMD EPYC, Intel Xeon).", "r²SCAN+rVV10 elastic constants in VASP, 6 runs (100 atoms): 873 to 1,524 s each on 16 vCPUs (AMD EPYC, Intel Xeon).", "HSE06 levels in VASP, 4 runs (100 atoms): 172 to 271 s each on 16 vCPUs (AMD EPYC, Intel Xeon).", "r²SCAN optical spectrum in VASP, 4 runs (100 atoms): 529 to 985 s each on 16 vCPUs (AMD EPYC, Intel Xeon)."]}